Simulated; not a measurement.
{"step": "AlHCl* → AlH* + Cl*", "face": "η₂-CuAl(001)", "about": "Part of a network of reactions for the thermal atomic layer deposition of CuAl on itself. The slab was cut from the crystal at rev-vdW-DF2's lattice (a = 12.064, b = 4.085, c = 6.914 Å), and is 11.3 Å thick, with its lowest 70% of atoms held and Al and Cu outermost. That cell is monoclinic, with β = 124.9°. In rev-vdW-DF2 it had the lowest surface energy of 43 endings of 6 low-index faces that aren't polar, each in its smallest cell, at chemical potentials midway between those of the film's equilibria with its two neighbouring solids. In rev-vdW-DF2's tests of this slab with Cl, CO and an adatom, a finer k-mesh than the energies' moved an energy of adsorption by up to 0.02 eV (1.6%), a wider cell (where the site was the same) by 0.01 eV (1.1%), and more held layers by 0.05 eV (3.6%), where the percentages are of those energies' mean size. The film is taken to be this form of the crystal, though it may grow in another, or be amorphous.", "method": "Plane-wave PAW DFT in our DFT code. rev-vdW-DF2 made the structures and vibrations, from starts that learned potentials proposed, and r²SCAN+rVV10, optB88-vdW and RPBE are single points on those structures. optB88-vdW is close kin to rev-vdW-DF2, so their agreement shows little, and RPBE has no dispersion, so it binds large fragments too weakly. A star marks what is adsorbed. Each fragment is alone in its cell on a clean face, where a film that grows is crowded and rough. Energies are electronic, with no zero-point energy unless they say so. The slab is Al60Cu55, with its lowest 80 atoms held, in a cell of 1.23 nm² by 27.5 Å, with a dipole correction. Its k-mesh is 2×2 shifted for structures and 3×3 shifted for energies, which are extrapolated from a Gaussian smearing of 0.2 eV. Each energy had a search for lower electronic states. rev-vdW-DF2's also tested for a magnet, and the other methods have spin only where it found one. Wavenumbers are with the slab held still, so by the reduced mass the stretch of a bond to one of its atoms is too low, by up to about half where that atom is much the lighter. Reactants and products are each at their lowest found, and apart, from runs that aren't among those timed here. Atoms count as bonded within 1.22 times the sum of their covalent radii plus 0.1 Å, and hollows of different stacking aren't told apart.", "search": "The learned potential PET-MAD began 18 scans and 40 guesses with the bonds half made, and refined the lowest, which it also tried at 24 other places. Another learned potential climbed from 32 copies of the lowest tops. DFT tried 3 of the lowest paths, and a lower one may exist. Moves between sites and conformers are taken to be faster than the step. One calculator jumped between all these structures, which is the likely cause of any warning on its trajectory's energy.", "known_errors": ["Against 15 barriers of small molecules on Ru, Rh, Ir and NiAl, derived from measurements (three are those of functionals that match molecular beams, one of them RPBE), the mean absolute error was 0.41 eV (46% of the mean size) in rev-vdW-DF2, 0.50 (55%) in r²SCAN+rVV10, 0.35 (39%) in optB88-vdW and 0.16 (18%) in RPBE. On average rev-vdW-DF2 put the 7 from the gas 0.56 eV (77%) too low, the 5 splittings on the surface 0.29 eV (31%) too low and the 3 recombinations 0.28 eV (22%) too high. In rev-vdW-DF2, 29 differences between them of over 0.2 eV (0.87 on average) were 58% off, and 86% had the right sign. So rev-vdW-DF2 missed our pass mark (0.2 eV and 25%, with differences under 50% off and 85% right in sign). RPBE met it. Trends between faces are barely tested. No measured case had a halogen, a precursor or a large ligand, or was on Mo or a silicide.", "In all 26 whole reactions that were checked against tabulated enthalpies (of metal halides, carbonyls and RuO₄), all four methods put the way from the gaseous precursor to the film too far uphill, by a mean 1.6 to 1.9 eV a molecule (47% to 57% of the mean size). Their spread doesn't show this error, and how it's shared among the steps is unknown.", "A random 162 steps were searched again on PET-MAD alone, about three times as hard and from another seed. In rev-vdW-DF2 its top was over 0.1 eV lower (about 14% of a typical barrier) in 24, and that much higher in 11. Only 10 of the lower ones were converged saddles that lead to the products, and those were at most 0.5 eV lower.", "As a test of the program alone, VASP made r²SCAN+rVV10 single points on the same structures for 1099 steps of smaller fragments without spin. Its barriers differed from our DFT code's by a mean 0.004 eV (0.6% of their mean size), and by at most 0.03."], "outcome": "The top is a saddle that was converged on DFT's forces, with a negative curvature along its mode. DFT relaxations from its two sides gave the structures before and after it. Those could stop at 0.05 eV/Å, so either may be a shelf and no true minimum.", "top_above_the_reactants_eV": {"rev-vdW-DF2": 0.29, "r²SCAN+rVV10": 0.42, "optB88-vdW": 0.29, "RPBE": 0.51, "range": "0.22 eV, 58% of their mean size (0.13 eV without RPBE)"}, "reaction_energy_eV": {"rev-vdW-DF2": -0.11, "r²SCAN+rVV10": -0.04, "optB88-vdW": -0.13, "RPBE": 0.02, "range": "0.15 eV, of values near zero (0.09 eV without RPBE)", "signs": "too near zero to tell"}, "rates": {"about": "By transition-state theory, at kT/h over the highest in free energy of the top and the two sides, with no tunnelling, diffusion or count of equivalent paths. Where two fragments meet, a constant is per site, and is to be multiplied by both coverages. The adsorbate's atoms vibrate harmonically on a rigid slab, with imaginary modes and those under 50 cm⁻¹ raised to that, which understates the entropy of what is loosely bound.", "°C": [200, 300, 400], "forward": {"rev-vdW-DF2_zero_point_change_to_the_top_eV": -0.01, "rev-vdW-DF2_prefactor_over_the_top_at_300_°C_per_s": "8.8e+11", "log10_rate_constant_per_s": {"rev-vdW-DF2": [9.0, 9.5, 9.9], "r²SCAN+rVV10": [7.6, 8.4, 8.9], "optB88-vdW": [9.0, 9.5, 9.9], "RPBE": [6.7, 7.6, 8.2], "range": [2.3, 1.9, 1.7], "range_without_RPBE": [1.4, 1.1, 1.0]}}, "backward": {"rev-vdW-DF2_zero_point_change_to_the_top_eV": 0.0, "rev-vdW-DF2_prefactor_over_the_top_at_300_°C_per_s": "1.3e+12", "log10_rate_constant_per_s": {"rev-vdW-DF2": [7.9, 8.6, 9.1], "r²SCAN+rVV10": [7.3, 8.1, 8.7], "optB88-vdW": [7.6, 8.4, 9.0], "RPBE": [6.9, 7.8, 8.5], "range": [1.0, 0.8, 0.6], "range_without_RPBE": [0.6, 0.5, 0.4]}}}, "in_rev-vdW-DF2": {"apart": {"AlHCl*": "Al to 3 Al and 1 Cu; H to 1 Al", "AlH*": "Al to 3 Al and 2 Cu; H to 1 Al", "Cl*": "Cl to 1 Al"}, "along_the_path": {"before": {"eV_against_the_top_on_the_structures_mesh": -0.25, "parting_Al1–Cl2_Å": 2.26, "bonded": "Al to 3 Al and 2 Cu; Cl to 1 Al; H to 1 Al"}, "top": {"eV_against_the_top_on_the_structures_mesh": 0.0, "parting_Al1–Cl2_Å": 3.05, "bonded": "Al to 3 Al and 2 Cu; Cl to 1 Al; H to 1 Al"}, "after": {"eV_against_the_top_on_the_structures_mesh": -0.28, "parting_Al1–Cl2_Å": 4.38, "bonded": "Al to 3 Al and 2 Cu; Cl to 1 Al; H to 1 Al"}}, "at_the_top": {"bonds_to_the_slab_Å": {"Al1–Al(s)": [2.6, 2.65, 2.84], "Al1–Cu(s)": [2.64, 2.76], "Cl2–Al(s)": [2.25], "H3–Al(s)": [1.73]}, "own_bonds_Å": {"Al1–H3": 1.78}, "bader_charge_e": -1.0, "bader_charges_e": {"Al1": 0.68, "Cl2": -0.83, "H3": -0.85}, "work_function_eV": {"clean": 4.09, "with_it": 4.5}, "d_band_centre_of_the_bonded_atoms_when_clean_eV": -3.68, "largest_move_of_a_slab_atom_Å": 0.42, "wavenumbers_cm-1": "9 74 170 194 220 253 538 1148 1245", "structure_Å": "Al1 0.00 0.00 1.52; Cl2 2.56 -1.52 2.19; H3 -1.42 1.07 1.57; Cu(s) 0.22 -0.04 -1.23; Al(s) -1.26 1.76 -0.01; Al(s) 2.44 -0.53 0.17; Cu(s) 1.32 1.77 0.08; Al(s) -0.96 -2.06 0.27"}}, "doubts": ["Some of these results are doubtful; see the notes after them."], "notes_on_the_results": {"doubts": ["On a rigid slab the saddle has no imaginary mode, so its lowest one is left out of the rates."]}, "run_times": ["a search for a fragment's poses with the learned potential PET-MAD (118 atoms): 174 s on 16 vCPUs (AMD EPYC).", "a search for a step's saddles with the learned potential PET-MAD (118 atoms): 899 s on 16 vCPUs (AMD EPYC).", "rev-vdW-DF2 search for a saddle and its ends in our DFT code, with the learned potential PET-MAD choosing the steps, 2 runs (118 atoms): 507 to 710 s each on 16 vCPUs (AMD EPYC, Intel Xeon).", "rev-vdW-DF2 relaxation of a slab in our DFT code (115 atoms): 109 s on 16 vCPUs (Intel Xeon).", "rev-vdW-DF2 single point on a slab in our DFT code, with a search for lower electronic states, 3 runs (115 to 118 atoms): 61 to 696 s each on 16 vCPUs (Intel Xeon).", "r²SCAN+rVV10 single point on a slab in our DFT code, with a search for lower electronic states, 2 runs (115 to 118 atoms): 171 to 253 s each on 16 vCPUs (AMD EPYC).", "optB88-vdW single point on a slab in our DFT code, with a search for lower electronic states, 2 runs (115 to 118 atoms): 108 to 266 s each on 16 vCPUs (Intel Xeon).", "RPBE single point on a slab in our DFT code, with a search for lower electronic states, 2 runs (115 to 118 atoms): 43 to 100 s each on 16 vCPUs (AMD EPYC, Intel Xeon).", "searches for saddles and their ends with a learned potential, and not DFT (118 atoms): 17 s on one shared H100.", "rev-vdW-DF2 force constants of an adsorbate by finite differences in our DFT code (118 atoms): 831 s on 16 vCPUs (Intel Xeon)."]}